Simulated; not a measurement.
{"formula": "CuAl(SO4)2Cl·14H2O", "space_group": "P-1", "property": "effective masses", "method": {"name": "r²SCAN+rVV10 without spin–orbit coupling or phonons, as the bare bands' conductivity masses, averaged over each edge's carriers at 300 K", "program": "The DFT code and BoltzTraP2 26.3.1"}, "notes": ["A carrier's mass is the harmonic mean over directions.", "The distance to the next band is the least at one k-point, among the states within 0.1 eV of the edge.", "A density-of-states mass is that of one band with both spins which would hold as many carriers.", "The moments are held in their order, which a real crystal may have lost at 300 K. Another order, even of nearly the same energy, can halve or double a heavy mass.", "Values are capped at 50 mₑ. A heavier mass is only rough, and the interpolation's noise can make it far too light.", "Coordinates of k are in the reciprocal axes of the conventional cell.", "The remaining notes are on the crystal's structure and ground state.", "Without a U, the gap in r²SCAN+rVV10 of a compound with moments on an open d shell can be several times too narrow.", "r²SCAN+rVV10 can choose the wrong magnetic order, or give one to a crystal that really has none."], "caution": "Some of these results are doubtful; see the notes after them.", "structure": {"cell": {"a": 6.173, "b": 6.253, "c": 13.076, "alpha": 82.81, "beta": 87.81, "gamma": 85.55}, "sites": [["Cu", "1a", 0, 0, 0], ["Al", "1f", 0.5, 0, 0.5], ["H", "2i", 0.0035, 0.3868, 0.9018], ["H", "2i", 0.041, 0.79, 0.8126], ["H", "2i", 0.0837, 1.0359, 0.7814], ["H", "2i", 0.1257, 0.1925, 0.4696], ["H", "2i", 0.2096, 0.3503, 0.9726], ["H", "2i", 0.1717, 0.1914, 0.5896], ["H", "2i", 0.2737, 0.7022, 0.5938], ["H", "2i", 0.3544, 0.9944, 0.106], ["H", "2i", 0.3508, 0.786, 0.367], ["H", "2i", 0.3628, 0.7861, 0.0426], ["H", "2i", 0.379, 0.2762, 0.1812], ["H", "2i", 0.3907, 0.8597, 0.821], ["H", "2i", 0.4197, 0.0148, 0.3071], ["H", "2i", 0.4685, 0.3763, 0.3984], ["S", "2i", 0.0702, 0.5121, 0.3062], ["Cl", "1e", 0.5, 0.5, 0], ["O", "2i", 0.0204, 0.6667, 0.6234], ["O", "2i", 0.077, 0.2898, 0.6961], ["O", "2i", 0.0676, 0.2982, 0.9623], ["O", "2i", 0.0973, 0.4462, 0.201], ["O", "2i", 0.1208, 0.9087, 0.8307], ["O", "2i", 0.2164, 0.1228, 0.5271], ["O", "2i", 0.2862, 0.5514, 0.3435], ["O", "2i", 0.2897, 0.9282, 0.0507], ["O", "2i", 0.3999, 0.9293, 0.3764], ["O", "2i", 0.4228, 0.7322, 0.5679], ["O", "2i", 0.451, 0.1317, 0.1945]], "relaxed_in": "r²SCAN+rVV10", "starting_structure": "a measured one from the Crystallography Open Database"}, "values": {"electron_mass_mₑ": 12, "electron_masses_by_direction_mₑ": {"at 7° from [110]": 6.9, "at 8° from [1−10]": 9.7, "normal to the ab plane": "over 50"}, "electron_density_of_states_mass_mₑ": 4.4, "effective_density_of_conduction_states_at_300_K_per_cm3": 2.3e+20, "conduction_bottom_at": "Γ", "distance_to_the_next_conduction_band_of_its_spin_eV": 2.87, "distance_to_the_conduction_bottom_of_the_other_spin_eV": 2.86, "hole_mass_mₑ": "over 50", "hole_masses_by_direction_mₑ": {"at 4° from b": "over 50", "at 5° from the normal to the bc plane": "over 50", "normal to the ab plane": "over 50"}, "hole_density_of_states_mass_mₑ": 11, "effective_density_of_valence_states_at_300_K_per_cm3": 9.5e+20, "valence_top_at": "zone-boundary point k = (0, 0.5, 0)", "distance_to_the_next_valence_band_of_its_spin_eV": 0.75, "distance_to_the_valence_top_of_the_other_spin_eV": 0.65}, "ground_state": {"method": "r²SCAN+rVV10", "program": "dft", "energy_above_hull_meV_per_atom": 1, "magnetic_order": "ferromagnetic", "kind_of_order_is_decided_in_this_method": false}, "notes_on_the_results": {"notes": ["Electrons, whose edge lies at Γ: 6.87 mₑ at 7° from [110], 9.70 at 8° from [1−10] and over 100000 normal to the ab plane, with a harmonic mean of 12.1. Their density-of-states mass, that of one band with both spins which would hold as many carriers as all their valleys do, is 4.44 mₑ. At the edge's own wavevector, the next band of its spin lies 2.87 eV higher. Among the states within 0.1 eV of the edge, that vertical distance is no smaller. The other spin's edge lies about 2.86 eV higher.", "Holes, whose edge lies at the zone-boundary point k = (0, 0.5, 0): 83 mₑ at 4° from b, 200 at 5° from the normal to the bc plane and 35000 normal to the ab plane, with a harmonic mean of 180. Their density-of-states mass, that of one band with both spins which would hold as many carriers as all their valleys do, is 11.2 mₑ. At the edge's own wavevector, the next band of its spin lies 0.75 eV lower. Among the states within 0.1 eV of the edge, that vertical distance is no smaller. The other spin's edge lies about 0.65 eV lower.", "HSE06 puts the valence top at zone-boundary point k = (0.5, 0, 0), so the holes' masses may differ from these.", "The gap of these bands, 1.74 eV, is well under HSE06's, 4.90, but HSE06 can overstate the gaps of such compounds, so either may be the nearer.", "The remaining notes are on the crystal's structure and ground state.", "The magnetic order is undecided, since the lowest states are too close to rank with confidence.", "The gap depends on the order: in r²SCAN+rVV10 and on the same k-points, another state, with opposed spins and no net moment, has a gap that is 0.06 eV wider."], "on_the_method": {"known_error": "We have no test on magnets or on crystals of molecules or on bands as narrow as its electrons' and holes', whose masses depend strongly on the functional, and whose real carriers often hop as small polarons."}}, "run_times": {"this_property": ["r²SCAN+rVV10 single point with band energies, 5 runs (55 atoms, 96 k-points, spin-polarised): from 42 s (bands at 1 k-point) to 3.3 min (bands at 320 k-points) on 16 vCPUs (AMD EPYC), summing to 8.5 min.", "BoltzTraP2, band interpolation and Boltzmann transport (55 atoms, 2 bands, 137 irreducible k-points): 3 s on 4 vCPUs (AMD EPYC).", "Together these used 2.3 vCPU-hours."]}}